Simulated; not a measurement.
{"formula": "Ni6RhZn2", "space_group": "C2/m", "property": "Bader charges", "method": {"name": "r²SCAN, with Bader's analysis of the density", "program": "our DFT code", "known_error": "In our tests on over 100 crystals, our DFT code's and VASP's mean charges of an element differed by 0.01 e in the median, and by about 0.3 e at most, in perchlorates, where our DFT code's match a calculation with all the electrons."}, "notes": ["Sites are numbered by element in the order of the structure's list, and are given only where an element's atoms differ by 0.05 e or more.", "A Bader charge is not an oxidation state: in a salt it's usually smaller, and in an alloy it also counts how the atoms share the space.", "Our own script averages the atoms' charges, and gives any maximum of the density on a bond between two like atoms of a non-metal or metalloid to those atoms.", "Electrons between the atoms, as in an electride, count as an atom's unless the density has a maximum there.", "The remaining notes are on the crystal's structure and ground state.", "r²SCAN can give a metal moments that are too large, or that the real one lacks, and can choose the wrong order."], "values": {"mean_charges_e": {"Ni": -0.04, "Rh": -0.43, "Zn": 0.33}, "charges_of_unlike_sites_e": {"Ni1": -0.05, "Ni2": 0.0, "Ni3": -0.06}, "mean_basin_volumes_Å3": {"Ni": 11.1, "Rh": 15.1, "Zn": 10.5}}, "structure": {"cell": {"a": 7.993, "b": 3.561, "c": 7.616, "beta": 108.68}, "sites": [["Ni", "4i", 0.0018, 0, 0.3407], ["Ni", "4i", 0.3348, 0, 0.1166], ["Ni", "4i", 0.3372, 0, 0.4463], ["Rh", "2a", 0, 0, 0], ["Zn", "4i", 0.3281, 0, 0.7703]], "relaxed_in": "r²SCAN", "starting_structure": "a calculated one from the Alexandria database"}, "ground_state": {"method": "r²SCAN", "program": "our DFT code", "energy_above_hull_meV_per_atom": 72, "magnetic_order": "ferromagnetic"}, "run_times": {"this_property": ["Our DFT code, r²SCAN single point with Bader charges (9 atoms, 1,152 k-points, spin-polarised): 1.7 min on 16 vCPUs (AMD EPYC)."]}}